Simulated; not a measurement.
{"formula": "ZnSn0.25Si0.75P2", "space_group": "I-42d", "property": "random alloy", "of": {"alloy": "ZnSn1-xSixP2", "x": 0.75}, "method": {"name": "r²SCAN on a special quasirandom cell of 128 atoms, at 0 K and without the entropy of mixing; the gap is HSE06's without spin–orbit coupling, self-consistent on one k-point, plus what a dense mesh adds in the end members, and with degenerate band edges averaged", "program": "The DFT code, and icet 4.0 for the arrangement", "known_error": "In our tests on 14 alloys of tetrahedral semiconductors, the gap (with spin–orbit coupling, where that was calculated) was on average 0.2 eV narrower than the measured one (mostly at low temperature); and outside the nitrides the bowing was on average 0.1 eV off, and usually too small."}, "notes": ["A point with no name holds a band edge of an end member, and in the alloy may lie on a valley's slope.", "The distances are means over each shared site's 4 nearest atoms.", "The formation energy is relative to hcp Zn, diamond Si, grey Sn and black P (measured enthalpies usually start from red P or else from white P, which lies higher).", "Our list of phases has no other structure of this formula, so none was compared.", "Coordinates of k are in the reciprocal axes of the conventional cell."], "caution": "Some of these results are doubtful; see the notes after them.", "values": {"band_gap_eV": 1.98, "band_gap_with_spin_orbit_eV": 1.97, "gap_type": null, "valence_top_at": "Γ", "conduction_bottom_at": "Γ", "gaps_to_the_conduction_edge_at_other_points_eV": {"near k = (0.07, 0, 1)": 2.01}, "bowing_at_this_x_eV": 0.09, "end_members_gaps_in_this_structure_eV": {"ZnSnP2": 1.68, "ZnSiP2": 1.98}, "mixing_energy_meV_per_atom": 12.2, "interaction_parameter_eV_per_shared_site": 0.26, "formation_energy_eV_per_atom": -0.359, "density_g_per_cm3": 3.73, "volume_Å3_per_atom": 19.79, "volume_above_vegards_law_percent": 0.0, "mean_nearest_neighbour_distances_Å": {"Sn–P": 2.49, "Si–P": 2.27}}, "structure": {"cell": {"a": 5.443, "c": 10.691}, "sites": [["Zn", "4a", 0, 0, 0], [{"Sn": 0.25, "Si": 0.75}, "4b", 0, 0, 0.5], ["P", "8d", 0.2571, 0.25, 0.125]], "relaxed_in": "r²SCAN", "starting_structure": "one between the relaxed ZnSnP2 and ZnSiP2, both begun in the structure of ZnSnP2, which is a calculated one from the Materials Project"}, "ground_state": {"method": "r²SCAN", "program": "dft", "energy_above_hull_meV_per_atom": 12}, "notes_on_the_results": {"notes": ["The direct and indirect gaps are too close to tell which is the smaller.", "Two conduction states at Γ cross in this series. One is zinc blende's s-like state, which is the lower of the two in ZnSnP2. The cations' order folds the other to Γ from zinc blende's zone boundary, and it's the lower in ZnSiP2, whose least gap needn't be at Γ. This cell's edge is the folded one, by an unfolding of its semilocal levels onto zinc blende, with the shift that HSE06 gives them in the end members. So its gap at Γ is direct only by folding, and probably absorbs light weakly. The bowing is taken between the end members' HSE06 gaps to that same state, which are 2.03 eV in ZnSnP2 and 1.98 in ZnSiP2.", "The structure is the supercell's average, in ZnSnP2's symmetry, and the atoms lie up to 0.22 Å from its sites. A learned potential took the relaxation's first steps, and DFT finished it."]}, "run_times": {"this_property": ["r²SCAN single point, 8 runs (8 atoms): from 5 s (32 k-points) to 12 s (128 k-points) on 4 vCPUs, summing to 70 s.", "r²SCAN relaxation, 3 runs (8 atoms): from 7 s (36 k-points, 5 steps) to 11 s (75 k-points, 5 steps) on 4 vCPUs, summing to 26 s.", "r²SCAN relaxation (128 atoms, 2×2×2 k-mesh, 4 steps): 2.0 min on 16 vCPUs (AMD EPYC).", "r²SCAN single point with band energies, 6 runs (8 atoms): from 6 s (16 k-points, bands at 5 k-points) to 11 s (75 k-points, bands at 16 k-points) on 4 vCPUs, summing to 54 s.", "r²SCAN single point with band energies (128 atoms, 1 k-point, bands at 9 k-points): 89 s on 16 vCPUs (AMD EPYC).", "r²SCAN+SOC single point with band energies, 3 runs (8 atoms): from 11 s (32 k-points, bands at 9 k-points) to 21 s (16 k-points, bands at 5 k-points) on 4 vCPUs, summing to 47 s.", "The learned potential PET-MAD, first guess at the structure, which DFT may not use (8 atoms): 16 s on 4 vCPUs (AMD EPYC).", "The learned potential PET-MAD, relaxations of the shaken end members, with the choice of their supercell (128 atoms): 62 s on 4 vCPUs (Intel Xeon).", "HSE06 single point with band energies, 4 runs (8 atoms, bands at 5 k-points): from 15 s to 51 s (both of those: 75 k-points) on 16 vCPUs (AMD EPYC), summing to 1.8 min.", "icet and the learned potential PET-MAD, search for a special quasirandom structure, and its relaxation to start DFT from (128 atoms): 53 s on 4 vCPUs (Intel Xeon).", "HSE06 single point with unfolded bands (128 atoms, 1 k-point, bands at 3 k-points): 21 min on 32 vCPUs (AMD EPYC).", "HSE06 single point with unfolded bands, 2 runs (8 atoms, 16 k-points, bands at 2 k-points): 85 s to 2.1 min each on 16 vCPUs (Intel Xeon).", "r²SCAN single point with unfolded bands, 3 runs (bands at 2 k-points): from 5 s (8 atoms, 16 k-points) to 5.0 min (128 atoms, 1 k-point) on 16 vCPUs (Intel Xeon), summing to 5.2 min.", "Together these used 15 vCPU-hours.", "Of these, the runs added for a random alloy's supercell (methods run: r²SCAN, a learned potential, HSE06, r²SCAN+SOC) used 15 vCPU-hours.", "A calculation may also rest on runs that weren't added for it.", "Its runs, timed or not, include those on its pure end members."]}}